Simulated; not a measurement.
{"formula": "CsLi3Cl4", "space_group": "Cmcm", "property": "Bader charges", "method": {"name": "r²SCAN, with Bader's analysis of the density", "program": "our DFT code", "known_error": "In our tests on over 100 crystals, our DFT code's and VASP's mean charges of an element differed by 0.01 e in the median, and by about 0.3 e at most, in perchlorates, where our DFT code's match a calculation with all the electrons."}, "notes": ["A Bader charge is not an oxidation state: in a salt it's usually smaller, and in an alloy it also counts how the atoms share the space.", "Our own script averages the atoms' charges, and gives any maximum of the density on a bond between two like atoms of a non-metal or metalloid to those atoms.", "The remaining notes are on the crystal's structure and ground state.", "The gap of a halide in r²SCAN is typically 25 to 35% too narrow, by our tests."], "structure": {"cell": {"a": 4.514, "b": 31.326, "c": 5.226}, "sites": [["Cs", "4c", 0, 0.1535, 0.25], ["Li", "4c", 0, 0.033, 0.25], ["Li", "4c", 0, 0.2738, 0.25], ["Li", "4c", 0, 0.4269, 0.25], ["Cl", "4c", 0, 0.3494, 0.25], ["Cl", "4c", 0, 0.5641, 0.25], ["Cl", "4c", 0, 0.7432, 0.25], ["Cl", "4c", 0, 0.9572, 0.25]], "relaxed_in": "r²SCAN", "starting_structure": "a calculated one from the Materials Project"}, "values": {"mean_charges_e": {"Cs": 0.86, "Li": 0.91, "Cl": -0.9}, "mean_basin_volumes_Å3": {"Cs": 36.1, "Li": 3.7, "Cl": 34.4}}, "ground_state": {"method": "r²SCAN", "program": "our DFT code", "energy_above_hull_meV_per_atom": 18, "magnetic_order": "none"}, "run_times": {"this_property": ["Our DFT code, r²SCAN single point with Bader charges (16 atoms, 120 k-points): 26 s on 4 vCPUs (Intel Xeon)."]}}